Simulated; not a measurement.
{"formula": "Ge4Se3S", "space_group": "P-1", "property": "point defect", "of": {"defect": "interstitial H"}, "method": {"name": "HSE06 supercell at one k-point, with the atoms relaxed from where r²SCAN+rVV10 left them after a search in PBEsol, and corrected for its size, with r²SCAN+rVV10's changes of energy in a larger supercell of 144 atoms", "program": "VASP 6.6.1, with our DFT code for the band gap and the permittivities, and pydefect 0.10.1 for the correction", "known_error": "Hydrogen's levels were 0.09 eV from measured ones on average in eight semiconductors; those tests had no larger supercell and no relaxation in the hybrid."}, "notes": ["Charges from +1 to −1 were calculated, in a supercell of 64 atoms whose images lie 11.8 Å apart. There, at one mean-value k-point, away from Γ, VASP relaxed 46 defect structures with PBEsol, and then, with r²SCAN+rVV10, the best at each charge that the defect held. A relaxation stops, often at its first step in the second functional, once it is predicted to gain under 4 meV more in the first or 8 meV in the second, and that gain is counted. One that runs out of steps may have up to 50 meV left. The size correction (after Kumagai and Oba) uses a static permittivity of 17 to 22 by axis.", "Only its likeliest places were calculated, so a lower one may have been missed. Only the nearest neighbours are listed, so longer bonds may be left out.", "The remaining notes are on the crystal's structure and ground state.", "The gap in r²SCAN+rVV10 is typically 20 to 30% too narrow, by our tests."], "values": {"host_band_gap_eV": 1.46, "stable_charges": [1, -1], "transition_levels": [{"charges": "+1/-1", "above_valence_band_eV": 0.86, "below_conduction_band_eV": 0.6}]}, "structure": {"cell": {"a": 5.877, "b": 5.877, "c": 11.481, "alpha": 101.78, "beta": 102.24, "gamma": 100.62}, "sites": [["Ge", "2i", 0.1279, 0.2457, 0.1247], ["Ge", "2i", 0.2415, 0.6162, 0.6207], ["Ge", "2i", 0.244, 0.8698, 0.3799], ["Ge", "2i", 0.3624, 0.255, 0.8678], ["Se", "2i", 0.2074, 0.6968, 0.1511], ["Se", "2i", 0.2975, 0.8065, 0.8499], ["Se", "2i", 0.3034, 0.2988, 0.3547], ["S", "2i", 0.1889, 0.2113, 0.6501]], "relaxed_in": "r²SCAN+rVV10", "starting_structure": "an ordered model of a disordered alloy, made by putting other elements into a structure from the Materials Project or the Crystallography Open Database and relaxing it with the learned potential PET-OMat"}, "ground_state": {"method": "r²SCAN+rVV10", "program": "our DFT code", "energy_above_hull_meV_per_atom": 31, "magnetic_order": "none"}, "notes_on_the_results": {"notes": ["VASP then relaxed the perfect cell and three of the defect's structures in HSE06, on the same lattice but without dispersion forces. The perfect cell's atoms moved by up to 0.01 Å, which gained 0.02 eV, and the defect's structures were given the same moves beforehand. The valence-band top is the perfect cell's highest level, moved by r²SCAN's step from its k-point to the true top. The gap of 1.46 eV is HSE06's by our DFT code on r²SCAN's structure, plus the 0.01 eV by which relaxing widened it at the cell's k-point.", "With r²SCAN+rVV10, VASP also relaxed the states that are stable or nearly so in a larger supercell, of 144 atoms whose images lie 15.6 Å apart, and corrected them likewise. That changed their energies by 0.00 eV at +1, −0.09 eV at 0 and −0.05 eV at −1. HSE06 wasn't run in that cell, and its energies at those charges are given the same changes.", "As the Fermi level rises through the gap, the defect's charge goes from +1 to −1. (+1/−1) lies 0.86 eV above the valence-band top and 0.60 eV below the conduction-band bottom. It takes more than one electron at once (negative U), and there the charge 0 lies 0.59 eV higher by a hydrogen-like estimate.", "Counting from the valence-band top, the study from r²SCAN+rVV10's energies, in HSE06's gap of 1.45 eV on r²SCAN's structure, has (+1/−1) at 0.75 eV.", "At a charge of +1, it has 1 S at 1.35 Å, and one Ge atom has moved 0.9 Å away from it. At a charge of −1, it has 2 Ge at 1.77 Å.", "The defect's own relaxation in HSE06 gained 0.01 eV at +1, 0.01 eV at 0 and 0.01 eV at −1.", "From H₂ gas at 1000 K and 1 bar, whatever else that would form, H⁺ costs 0.76 eV with the Fermi level at the valence-band top."]}, "run_times": {"this_property": ["Our DFT code, r²SCAN single point (16 atoms, 32 k-points): 13 s on 4 vCPUs (AMD EPYC).", "Our DFT code, r²SCAN single point (16 atoms, 140 k-points): 18 s on 16 vCPUs (AMD EPYC).", "Our DFT code, r²SCAN single point with band energies, 3 runs (16 atoms): from 8 s (60 k-points, bands at 4 k-points) to 20 s (32 k-points, bands at 133 k-points) on 16 vCPUs (AMD EPYC), summing to 41 s.", "Our DFT code, r²SCAN single point with band energies (16 atoms, 32 k-points, bands at 15 k-points): 17 s on 4 vCPUs (AMD EPYC).", "Our DFT code, HSE06 single point with band energies (16 atoms, 60 k-points, bands at 9 k-points): 6.8 min on 32 vCPUs (AMD EPYC).", "Our DFT code, r²SCAN DFPT Γ-point phonons, permittivity and Born charges with their ground state (16 atoms, 84 k-points, 216-point k-mesh for the density and further k-points of its own for the field's response): 7.6 min on 16 vCPUs (AMD EPYC).", "pydefect, finite-size charge corrections, 50 runs: 2 to 3 s each on 4 vCPUs (AMD EPYC), summing to 2.3 min.", "Its runs, timed or not, include those on the perfect crystal, and the semilocal search for the defect's structures."]}}